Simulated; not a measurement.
{"material": "amorphous Ge₃₅Sb₃₁Se₂₅S₉", "family": "infrared chalcogenide glasses", "design": {"base": "Ge", "second": "Se", "second_percent": 25, "third": "Sb", "third_percent": 31, "fourth": "S", "fourth_percent": 9}, "nominal_atomic_percent": {"Ge": 35.0, "S": 9.0, "Sb": 31.0, "Se": 25.0}, "method": "One cell of this glass, which learned potentials quenched from the melt and DFT then relaxed. One cell's values scatter about the glass's. The melts were cooled under a load, which was chosen to bring six trial glasses near their measured densities. So fast a quench leaves more disorder than a real glass has, and the composition may really crystallise or unmix. VASP then calculated the cells in r²SCAN+rVV10 at one k-point, without spin. A cell counts as relaxed if no force is over 0.15 eV/Å. A learned potential proposes how the ions follow a strain or a field, and directions in which it slides are pinned. That can leave one cell's modulus a fifth too high. The moduli are Voigt's averages, an upper bound. Neighbours are counted within 0.4 Å of the sum of their covalent radii but not across four-membered rings, and their means are over the atoms. The mean bond length averages each kind of bond's median. The formation energy is from the elements' crystals and molecules, whose runs had their own cutoff and k-meshes, with no correction. The electrons' responses are plain r²SCAN's. The spectrum is of independent electrons on a finer mesh, with the empty bands raised by HSE06's shift. Tauc's line is fitted where α is 100,000 to 400,000 per cm. The index is at 1550 nm, from that spectrum alone. The index leaves out the defects' absorption, below the Tauc gap or under 0.25 eV in r²SCAN. A nearly gapless cell's index can be a fifth from the others'.", "check_against_measurements": {"summary": "Against measurements on chalcogenide films and glasses, this method's mean error, and its root-mean-square error in a change, were: density 3% low and 4% (32 cases, and 1 with no value); Young's modulus 14% low and 20% (32 cases); index 7% high and 11% (18 cases); dielectric constant κ 4% high and 24% (8 cases, and 2 with no value); Tauc gap 22% low and 29% (27 cases). Over amorphous materials of all sorts, they were 1% high and 2% for 50 bond lengths, and 1% high and 13% for 53 coordination numbers. Between like materials the Tauc gap did no better than predicting no change. There were too few cases to judge dielectric constant κ. No formation energy or thermal conductivity was compared.", "properties": {"density": {"bar": "met", "least_change_taken_as_resolved": "10%"}, "Young's modulus": {"bar": "missed, with an error in a change of 20%, against a bar of 13% and 44% for predicting no change", "least_change_taken_as_resolved": "22%"}, "refractive index": {"bar": "missed, with an error in a change of 11%, against a bar of 3.5% and 22% for predicting no change", "least_change_taken_as_resolved": "13%"}, "mean bond length": {"bar": "missed, with an error in a change of 2.7% among films, against a bar of 2% and 22% for predicting no change", "least_change_taken_as_resolved": "4%"}, "mean coordination number": {"bar": "missed, with an error in a change of 13% (15% among films), against a bar of 10% and 69% for predicting no change", "least_change_taken_as_resolved": "17%"}}, "failed": {"Tauc gap, between like materials": "an error in a change of 29%, against a bar of 9% and 24% for predicting no change"}}, "atoms_in_the_cell": {"Ge": 36, "S": 9, "Sb": 32, "Se": 26}, "density_g_per_cm3": 5.119, "youngs_modulus_gpa": 33.039, "mean_coordination": 3.087, "mean_bond_length_angstrom": 2.579, "formation_energy_ev_per_atom": -0.033, "static_dielectric_constant": 25.283, "refractive_index": 4.252, "tauc_gap_ev": 0.68, "bulk_modulus_gpa": 24.901, "shear_modulus_gpa": 12.917, "electronic_dielectric_constant": 14.835, "hse06_gap_between_levels_at_gamma_ev": 0.817, "failures": [], "structure_from_the_learned_potential": {"cubic_cell_side_angstrom": 14.217, "positions_angstrom": {"Ge": [[4.844, 2.175, 3.375], [12.478, 10.682, 10.464], [7.136, 1.366, 3.069], [0.697, 12.523, 3.219], [9.021, 11.862, 12.392], [10.657, 9.784, 12.507], [13.61, 11.657, 13.736], [0.331, 4.056, 10.632], [1.638, 6.815, 4.887], [8.261, 12.486, 0.449], [10.69, 2.169, 6.107], [3.355, 4.576, 12.965], [6.061, 0.233, 10.612], [0.415, 11.906, 10.027], [0.827, 9.74, 12.814], [2.442, 3.075, 11.294], [6.966, 4.014, 11.057], [8.776, 10.563, 9.307], [7.813, 7.92, 11.897], [6.88, 0.927, 6.714], [5.591, 3.643, 13.165], [2.723, 9.954, 0.377], [10.363, 13.54, 11.188], [6.237, 11.297, 1.313], [0.955, 12.069, 7.529], [2.824, 9.03, 5.051], [11.72, 7.447, 12.424], [9.441, 5.637, 5.731], [10.667, 4.203, 10.87], [3.537, 2.462, 9.128], [12.428, 13.544, 12.566], [12.784, 7.098, 10.189], [8.64, 2.488, 7.456], [5.823, 11.709, 7.05], [5.368, 5.818, 10.226], [7.623, 0.638, 0.739]], "S": [[8.795, 8.945, 13.757], [6.797, 13.607, 8.38], [2.028, 10.942, 11.253], [8.109, 3.246, 3.768], [10.178, 7.669, 6.468], [6.227, 7.575, 9.144], [12.917, 8.98, 8.995], [5.845, 2.456, 9.684], [0.291, 13.114, 1.085]], "Sb": [[1.227, 0.362, 4.931], [11.488, 5.368, 8.621], [13.701, 3.627, 8.131], [4.069, 8.557, 8.412], [4.483, 4.781, 2.786], [2.11, 4.96, 1.092], [11.702, 4.232, 4.715], [5.148, 4.82, 6.289], [11.747, 0.606, 0.598], [13.106, 13.189, 6.156], [9.464, 2.2, 13.966], [9.657, 1.889, 9.956], [14.147, 0.232, 10.757], [10.04, 3.779, 2.277], [13.214, 8.536, 5.631], [12.658, 3.062, 12.158], [2.727, 10.814, 2.97], [2.342, 0.588, 12.282], [9.586, 5.862, 12.709], [4.89, 12.686, 3.206], [7.897, 13.633, 4.742], [4.474, 1.997, 6.092], [0.371, 2.6, 1.188], [12.532, 4.511, 0.381], [3.458, 0.594, 1.794], [10.858, 12.196, 8.923], [9.062, 6.431, 1.574], [12.06, 1.299, 8.281], [5.704, 7.888, 0.1], [9.161, 8.75, 4.461], [10.508, 12.455, 1.893], [5.308, 1.022, 13.738]], "Se": [[4.815, 10.777, 13.614], [2.848, 13.047, 6.481], [1.238, 9.715, 6.831], [4.504, 10.994, 9.004], [3.347, 7.766, 1.22], [13.853, 2.569, 3.64], [7.864, 4.75, 7.489], [13.046, 11.376, 4.167], [10.374, 0.283, 4.675], [10.922, 7.822, 2.759], [7.709, 6.577, 4.217], [7.202, 11.194, 11.021], [3.64, 13.996, 10.17], [4.984, 8.789, 5.933], [9.569, 8.473, 10.211], [6.421, 5.121, 0.68], [0.792, 6.379, 10.609], [13.39, 6.902, 14.073], [0.222, 6.519, 6.768], [0.015, 7.613, 3.345], [2.593, 4.63, 4.871], [6.56, 9.194, 2.383], [7.782, 10.191, 7.224], [3.724, 5.046, 8.514], [3.93, 6.721, 11.983], [11.782, 10.506, 0.601]]}}, "structure_relaxed_by_dft": {"cubic_cell_side_angstrom": 14.214, "positions_angstrom": {"Ge": [[4.94, 2.255, 3.329], [12.439, 10.746, 10.569], [7.216, 1.377, 2.971], [0.716, 12.524, 3.451], [8.977, 11.622, 12.669], [10.642, 9.642, 12.536], [13.723, 11.591, 13.96], [0.353, 4.205, 10.564], [1.561, 7.016, 4.757], [8.21, 12.375, 0.659], [10.75, 2.216, 5.925], [3.404, 4.614, 12.963], [6.101, 0.298, 10.61], [0.428, 11.892, 10.212], [0.808, 9.633, 12.957], [2.452, 3.168, 11.236], [6.979, 4.021, 11.044], [8.747, 10.679, 9.441], [7.811, 7.85, 11.915], [6.911, 0.982, 6.634], [5.633, 3.624, 13.186], [2.656, 9.924, 0.557], [10.359, 13.414, 11.796], [6.157, 11.291, 1.515], [0.99, 11.917, 7.743], [2.754, 9.119, 5.3], [11.735, 7.37, 12.307], [9.569, 5.623, 5.647], [10.605, 4.229, 10.55], [3.559, 2.465, 9.077], [12.6, 13.454, 12.821], [12.789, 7.24, 10.036], [8.688, 2.612, 7.234], [5.861, 11.759, 7.075], [5.399, 5.852, 10.237], [7.72, 0.583, 0.63]], "S": [[8.758, 8.774, 13.844], [6.806, 13.688, 8.355], [2.008, 10.755, 11.346], [8.226, 3.177, 3.831], [10.111, 7.76, 6.375], [6.266, 7.596, 9.122], [12.789, 9.176, 8.906], [5.879, 2.501, 9.618], [0.359, 13.113, 1.313]], "Sb": [[1.086, 0.318, 5.274], [11.564, 5.489, 8.42], [13.782, 3.731, 8.039], [4.066, 8.643, 8.562], [4.387, 4.851, 2.789], [2.034, 4.971, 1.021], [11.925, 4.114, 4.338], [5.127, 4.883, 6.254], [11.728, 0.536, 0.786], [13.037, 13.003, 6.474], [9.651, 1.493, 13.225], [9.611, 1.937, 9.634], [14.123, 0.252, 10.863], [10.089, 3.456, 2.183], [12.731, 8.394, 4.809], [12.591, 3.117, 11.973], [2.738, 10.82, 3.182], [2.311, 0.728, 12.359], [9.602, 5.759, 12.524], [4.825, 12.752, 3.345], [7.894, 13.607, 4.682], [4.502, 2.013, 5.984], [0.364, 2.56, 0.914], [12.48, 4.486, 0.25], [3.465, 0.648, 1.84], [10.712, 12.464, 9.29], [9.074, 6.095, 1.526], [12.114, 1.394, 8.174], [5.713, 7.981, 0.084], [9.031, 8.745, 4.33], [10.529, 12.34, 2.029], [5.311, 0.999, 13.781]], "Se": [[4.769, 10.814, 13.775], [2.774, 13.183, 6.787], [1.178, 9.612, 7.04], [4.565, 11.073, 9.073], [3.36, 7.722, 1.235], [14.054, 2.641, 3.472], [7.855, 4.844, 7.404], [13.006, 11.418, 4.29], [10.399, 0.149, 4.725], [10.965, 7.79, 2.805], [7.759, 6.461, 4.031], [7.154, 11.202, 11.175], [3.642, 14.009, 10.307], [4.933, 8.688, 6.069], [9.552, 8.535, 10.223], [6.442, 5.197, 0.712], [0.827, 6.55, 10.369], [13.444, 6.84, 13.931], [13.956, 6.525, 6.216], [0.3, 7.834, 2.902], [2.515, 4.816, 4.863], [6.399, 9.166, 2.525], [7.884, 10.337, 7.293], [3.746, 5.044, 8.543], [3.95, 6.789, 11.994], [11.83, 10.434, 0.706]]}}, "run_times": ["melt and quench on a learned NEP in LAMMPS, and an anneal on PET-MAD-S 1.6, 6 runs (97 to 103 atoms): 1,100 to 1,210 s each on 4 vCPUs (AMD EPYC).", "r²SCAN+rVV10 relaxation in VASP, 6 runs (97 to 103 atoms): 847 to 1,423 s each on 16 vCPUs (AMD EPYC, Intel Xeon).", "r²SCAN response to a field in VASP, 3 runs (97 to 103 atoms): 1,468 to 2,233 s each on 16 vCPUs (Intel Xeon).", "r²SCAN+rVV10 force constants in VASP, 3 runs (97 to 103 atoms): 331 to 763 s each on 16 vCPUs (AMD EPYC, Intel Xeon).", "r²SCAN+rVV10 elastic constants in VASP, 6 runs (97 to 103 atoms): 843 to 1,331 s each on 16 vCPUs (AMD EPYC, Intel Xeon).", "HSE06 levels in VASP, 4 runs (97 to 103 atoms): 147 to 238 s each on 16 vCPUs (AMD EPYC, Intel Xeon).", "r²SCAN optical spectrum in VASP, 4 runs (97 to 103 atoms): 411 to 827 s each on 16 vCPUs (AMD EPYC, Intel Xeon).", "r²SCAN response to a field in VASP, with no result: 67 s on 16 vCPUs (AMD EPYC)."]}